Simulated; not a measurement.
{"series": "Exchange of Cl in TiCl4 with a co-reactant, in the gas", "what_changes": "the co-reactant", "about": "These values are gathered from the members' own records, and the series may have further members that aren't given here. A pair of members is compared in the methods that have both. The methods disagree on it if two put it in opposite orders, each by more than any stated margin, and it's otherwise too close to tell if one is within that margin. Signs are counted likewise. A percentage is null where the mean size is within the margin. Agreement between methods doesn't show that they're right.", "quantities": [{"quantity": "the reaction's enthalpy at 298 K, in kJ/mol", "methods_and_checks": ["Single points, in Gaussian bases, on PBE0-D3(BJ) structures, with shared vibrational and spin–orbit terms. CCSD(T) is in a triple-zeta basis, with MP2's correction to quadruple zeta. A member may never have been made. The check that follows covers only the members that are marked as within it. On 30 measured exchange enthalpies (nearly all the mean, per ligand, of replacing all of a centre's halides, methyls or hydrides with HF or water), ωB97M-V is off by a mean of 5 kJ/mol (11%), and passes the marks that were set beforehand."], "members": [{"member": "H2, which leaves H on the centre and gives H–Cl", "ωB97M-V": 151.0, "PBE0-D3(BJ)": 162.8, "r²SCAN-D4": 180.0, "ωB97M(2)": 167.8, "CCSD(T)": 162.2}, {"member": "SiH4, which leaves H on the centre and gives SiH3–Cl", "ωB97M-V": 77.1, "PBE0-D3(BJ)": 91.1, "r²SCAN-D4": 102.6, "ωB97M(2)": 95.8, "CCSD(T)": 89.5}, {"member": "HF, which leaves F on the centre and gives H–Cl", "ωB97M-V": -28.1, "PBE0-D3(BJ)": -19.5, "r²SCAN-D4": -26.6, "ωB97M(2)": -20.9, "CCSD(T)": -16.4}, {"member": "NH3, which leaves NH2 on the centre and gives H–Cl", "ωB97M-V": 55.8, "PBE0-D3(BJ)": 61.8, "r²SCAN-D4": 66.1, "ωB97M(2)": 63.1, "CCSD(T)": 57.1}, {"member": "H2O, which leaves OH on the centre and gives H–Cl", "ωB97M-V": 5.3, "PBE0-D3(BJ)": 13.2, "r²SCAN-D4": 11.7, "ωB97M(2)": 12.1, "CCSD(T)": 10.8}, {"member": "H2S, which leaves SH on the centre and gives H–Cl", "ωB97M-V": 54.3, "PBE0-D3(BJ)": 51.0, "r²SCAN-D4": 54.2, "ωB97M(2)": 51.7, "CCSD(T)": 50.8}], "agreement": {"margin": 4.0, "all methods": {"on_each_member's_sign": {"agree": 6, "disagree": 0}, "on_each_pair's_order": {"agree": 14, "disagree": 0, "too_close_to_tell": 1}}, "PBE0-D3(BJ) against ωB97M-V": {"on_each_member's_sign": {"agree": 6, "disagree": 0}, "on_each_pair's_order": {"agree": 14, "disagree": 0, "too_close_to_tell": 1}, "mean_difference": 7.5, "mean_absolute_difference_as_percent_of_the_mean_size": 13.9, "mean_absolute_difference_in_changes_between_members_as_percent_of_their_mean_size": 9.4}, "r²SCAN-D4 against ωB97M-V": {"on_each_member's_sign": {"agree": 6, "disagree": 0}, "on_each_pair's_order": {"agree": 14, "disagree": 0, "too_close_to_tell": 1}, "mean_difference": 12.1, "mean_absolute_difference_as_percent_of_the_mean_size": 19.6, "mean_absolute_difference_in_changes_between_members_as_percent_of_their_mean_size": 19.9}, "ωB97M(2) against ωB97M-V": {"on_each_member's_sign": {"agree": 6, "disagree": 0}, "on_each_pair's_order": {"agree": 14, "disagree": 0, "too_close_to_tell": 1}, "mean_difference": 9.03, "mean_absolute_difference_as_percent_of_the_mean_size": 16.0, "mean_absolute_difference_in_changes_between_members_as_percent_of_their_mean_size": 12.3}, "CCSD(T) against ωB97M-V": {"on_each_member's_sign": {"agree": 6, "disagree": 0}, "on_each_pair's_order": {"agree": 14, "disagree": 0, "too_close_to_tell": 1}, "mean_difference": 6.43, "mean_absolute_difference_as_percent_of_the_mean_size": 12.3, "mean_absolute_difference_in_changes_between_members_as_percent_of_their_mean_size": 10.5}}}, {"quantity": "the saddle point's enthalpy over the separate reactants at 298 K, in kJ/mol", "methods_and_checks": ["Single points, in Gaussian bases, on PBE0-D3(BJ) structures, with shared vibrational and spin–orbit terms. CCSD(T) is in a triple-zeta basis, with MP2's correction to quadruple zeta. A member may never have been made. The check that follows covers only the members that are marked as within it. A check on 9 measured activation energies (of β-hydride elimination from alkyls of B, Al and Ga, and of the decay of SiH4, Si2H6 and GeH4) missed its marks, as only 5 gave a saddle in PBE0. With ωB97M-V added for such saddles, 9 of the same cases give one, and ωB97M-V is off by a mean of 10 kJ/mol (6.3%), and most on Si2H6, whose saddle lies under its products. Its changes between like molecules are 83% off, and too few are clear for a verdict. Any complex of the two reactants isn't calculated here. Where a Lewis acid meets a base such as NH3 or H2O, the barrier from their complex can be higher by 100 kJ/mol or more."], "members": [{"member": "H2, which leaves H on the centre and gives H–Cl", "ωB97M-V": 165.1, "PBE0-D3(BJ)": 162.6, "r²SCAN-D4": 173.4, "ωB97M(2)": 176.0, "CCSD(T)": 173.2}, {"member": "SiH4, which leaves H on the centre and gives SiH3–Cl", "ωB97M-V": 126.6, "PBE0-D3(BJ)": 114.7, "r²SCAN-D4": 122.0, "ωB97M(2)": 129.2, "CCSD(T)": 127.0}, {"member": "HF, which leaves F on the centre and gives H–Cl", "ωB97M-V": 32.4, "PBE0-D3(BJ)": 28.7, "r²SCAN-D4": 16.7, "ωB97M(2)": 36.3, "CCSD(T)": 39.3}, {"member": "NH3, which leaves NH2 on the centre and gives H–Cl", "ωB97M-V": 80.0, "PBE0-D3(BJ)": 69.1, "r²SCAN-D4": 68.3, "ωB97M(2)": 87.2, "CCSD(T)": 82.2}, {"member": "H2O, which leaves OH on the centre and gives H–Cl", "ωB97M-V": 40.9, "PBE0-D3(BJ)": 36.2, "r²SCAN-D4": 30.3, "ωB97M(2)": 46.2, "CCSD(T)": 44.6}, {"member": "H2S, which leaves SH on the centre and gives H–Cl", "ωB97M-V": 91.8, "PBE0-D3(BJ)": 71.3, "r²SCAN-D4": 71.4, "ωB97M(2)": 90.5, "CCSD(T)": 91.2}], "agreement": {"margin": 4.0, "all methods": {"on_each_member's_sign": {"agree": 6, "disagree": 0}, "on_each_pair's_order": {"agree": 14, "disagree": 0, "too_close_to_tell": 1}}, "PBE0-D3(BJ) against ωB97M-V": {"on_each_member's_sign": {"agree": 6, "disagree": 0}, "on_each_pair's_order": {"agree": 14, "disagree": 0, "too_close_to_tell": 1}, "mean_difference": -9.03, "mean_absolute_difference_as_percent_of_the_mean_size": 10.1, "mean_absolute_difference_in_changes_between_members_as_percent_of_their_mean_size": 13.0}, "r²SCAN-D4 against ωB97M-V": {"on_each_member's_sign": {"agree": 6, "disagree": 0}, "on_each_pair's_order": {"agree": 14, "disagree": 0, "too_close_to_tell": 1}, "mean_difference": -9.12, "mean_absolute_difference_as_percent_of_the_mean_size": 13.3, "mean_absolute_difference_in_changes_between_members_as_percent_of_their_mean_size": 19.1}, "ωB97M(2) against ωB97M-V": {"on_each_member's_sign": {"agree": 6, "disagree": 0}, "on_each_pair's_order": {"agree": 14, "disagree": 0, "too_close_to_tell": 1}, "mean_difference": 4.77, "mean_absolute_difference_as_percent_of_the_mean_size": 5.8, "mean_absolute_difference_in_changes_between_members_as_percent_of_their_mean_size": 8.2}, "CCSD(T) against ωB97M-V": {"on_each_member's_sign": {"agree": 6, "disagree": 0}, "on_each_pair's_order": {"agree": 15, "disagree": 0}, "mean_difference": 3.45, "mean_absolute_difference_as_percent_of_the_mean_size": 4.1, "mean_absolute_difference_in_changes_between_members_as_percent_of_their_mean_size": 6.9}}}]}